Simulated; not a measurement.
{"formula": "Sb2O2(Se2O5)(SeO3)2", "space_group": "Pc", "property": "Mössbauer parameters", "of": {"nucleus": "121Sb"}, "method": {"name": "r²SCAN", "program": "dft", "known_error": "In our tests its isomer shifts missed 16 measured ones by 0.5 mm/s on average, and its quadrupole couplings missed 83 measured ones of various elements, three of them Sb's, by 10% in the median."}, "notes": ["The parameters are for atoms at rest. Velocities are for the γ ray of 37.13 keV. The coupling is eQVzz, for the ground level's tabulated quadrupole moment Q of −543 mb (Stone, IAEA, INDC(NDS)-0833, 2021). A site's number counts its element's sites in the structure's order.", "The isomer shift is against InSb, from the density at the nucleus by a straight line that is fitted to the measured shifts of 16 sites. In our tests that line put InSb itself at +0.47 mm/s, and not at zero. How well it ranks similar crystals hasn't been tested.", "Spin–orbit coupling is left out, which can move the gradients at and beside Sb. In our tests it moved some heavy elements' by next to nothing, and Bi's in Bi₂Se₃ by over half.", "The remaining notes are on the crystal's structure and ground state.", "The gap in r²SCAN is typically 20 to 30% too narrow, by our tests."], "values": {"sites": {"Sb1": {"isomer_shift_mm_per_s": 8.52, "quadrupole_coupling_mm_per_s": 5.76, "Vzz_1e21_V_per_m2": -13.1, "asymmetry": 0.45, "Vzz_axis": "towards a neighbouring O"}, "Sb2": {"isomer_shift_mm_per_s": 8.46, "quadrupole_coupling_mm_per_s": 6.12, "Vzz_1e21_V_per_m2": -14.0, "asymmetry": 0.59, "Vzz_axis": "towards a neighbouring O"}}, "mean_isomer_shift_mm_per_s": 8.49}, "structure": {"cell": {"a": 11.117, "b": 6.852, "c": 7.29, "beta": 105.65}, "sites": [["Sb", "2a", 0, 0.0002, 0], ["Sb", "2a", 0.3522, 0.4981, 0.9351], ["Se", "2a", 0.0196, 0.4277, 0.7643], ["Se", "2a", 0.333, 0.0709, 0.1725], ["Se", "2a", 0.6673, 0.4346, 0.1372], ["Se", "2a", 0.688, 0.0177, 0.5036], ["O", "2a", 0.0012, 0.0938, 0.2495], ["O", "2a", 0.0347, 0.2784, 0.5817], ["O", "2a", 0.1709, 0.4452, 0.897], ["O", "2a", 0.1817, 0.0543, 0.0385], ["O", "2a", 0.319, 0.2222, 0.3541], ["O", "2a", 0.3479, 0.4064, 0.6833], ["O", "2a", 0.387, 0.2183, 0.0212], ["O", "2a", 0.5338, 0.4543, 0.4876], ["O", "2a", 0.5806, 0.0766, 0.3119], ["O", "2a", 0.6826, 0.2475, 0.9682], ["O", "2a", 0.7693, 0.4134, 0.5959], ["O", "2a", 0.8184, 0.0507, 0.4122], ["O", "2a", 0.9672, 0.2797, 0.9156]], "relaxed_in": "r²SCAN", "starting_structure": "a guess, made by putting other elements into another crystal's structure, and relaxing or resizing it with learned potentials"}, "ground_state": {"method": "r²SCAN", "program": "dft", "energy_above_hull_meV_per_atom": 0, "magnetic_order": "none"}, "notes_on_the_results": {"notes": ["By Löwdin's projections, Sb1's valence shell holds 0.97 s and 1.72 p electrons, of which the p orbital along the axis of Vzz holds 0.57 electrons, and the two across it 0.57 each on average; Sb2's valence shell holds 0.97 s and 1.72 p electrons, of which the p orbital along the axis of Vzz holds 0.57 electrons, and the two across it 0.57 each on average. These counts move charge from anions to cations, so they compare only between sites with like neighbours, and to about 0.03 electron. In our tests an imbalance of under 0.2 electron followed the gradient poorly. In a few test crystals an s electron was worth about −19 mm/s of shift, and a p electron +1."]}, "run_times": {"this_property": ["r²SCAN single point with electric field gradients (38 atoms, 80 k-points): 33 s on 16 vCPUs (AMD EPYC).", "r²SCAN single point (38 atoms, 80 k-points): 43 s on 16 vCPUs (AMD EPYC).", "Together these used 20 vCPU-minutes."]}}